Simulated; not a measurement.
{"formula": "Ti7P4", "space_group": "C2/m", "property": "surface energy and work function", "of": {"face": "(0 0 1)", "terminations": ["Ti, with Ti at 0.47 Å and P at 0.73 Å beneath it as cut", "Ti, with TiP at 0.42 Å beneath it as cut"]}, "method": {"name": "r²SCAN on a slab", "program": "dft", "known_error": "In our r²SCAN tests on four faces of Fe and Ni, work functions were 0.25 to 1.0 eV too low, and Fe's mean surface energy matched measurement; other magnets' are untested."}, "notes": ["The slab was started in the crystal's magnetic order, and no other was tried at the face.", "The surface stress is rough: in our test on one face of a metal, it went from 0.8 to 1.9 N/m with the mesh and the thickness.", "The cut breaks 32.3 Ti–Ti (2.80 to 3.36 Å) and 20.2 Ti–P (2.46 to 2.97 Å) bonds per nm², for the two new faces together.", "The slab's two sides differ, so its energy and stress are their means, and any pair of numbers is in the order of the terminations.", "The slab is bare and stoichiometric. A learned potential (PET-OMat) chose its cut and starting positions, from which r²SCAN relaxed it, with its middle held. A reconstruction may have been missed, and no other thickness was tried."], "caution": "The crystal's structure or ground state is in some doubt; see the notes after the results.", "structure": {"cell": {"a": 14.6, "b": 3.398, "c": 13.604, "beta": 104.76}, "sites": [["Ti", "2a", 0, 0, 0], ["Ti", "2d", 0, 0.5, 0.5], ["Ti", "4i", 0.0036, 0, 0.6631], ["Ti", "4i", 0.179, 0, 0.5416], ["Ti", "4i", 0.1964, 0, 0.3075], ["Ti", "4i", 0.2054, 0, 0.7941], ["Ti", "4i", 0.3396, 0, 0.0317], ["Ti", "4i", 0.4293, 0, 0.8301], ["P", "4i", 0.0616, 0, 0.8498], ["P", "4i", 0.1782, 0, 0.1097], ["P", "4i", 0.3697, 0, 0.3426], ["P", "4i", 0.3728, 0, 0.6042]], "relaxed_in": "r²SCAN", "starting_structure": "a calculated one from the Materials Project", "slab": {"atoms": 22, "thickness_A": 13.2, "surface_cell": {"a": 3.4, "b": 7.5, "gamma": 103.1}}}, "values": {"mean_surface_energy_J_per_m2": 1.93, "work_function_eV": [3.55, 3.55], "mean_tensile_surface_stress_averaged_over_directions_N_per_m": 2.5, "outer_atoms_move_out_from_slab_middle_A": [{"Ti": -0.12}, {"Ti": 0.04}]}, "ground_state": {"method": "r²SCAN", "program": "dft", "energy_above_hull_meV_per_atom": 0, "magnetic_order": "ferromagnetic", "kind_of_order_is_decided_in_this_method": false}, "notes_on_the_results": {"notes": ["The remaining notes are on the crystal's structure and ground state.", "The magnetic order is undecided, since the lowest states are too close to rank with confidence. DFT often gives a metal weak moments that the real one lacks, so this one's may not be real."]}, "run_times": {"this_property": ["The learned potential PET-OMat, first guess at the structure, which DFT may not use (22 atoms): 14 s on 4 vCPUs (AMD EPYC).", "The learned potential PET-OMat, screening and relaxations of candidate slabs, 5 runs: from 58 s (at most 96 atoms, 1 face) to 5.0 min (at most 96 atoms, 12 faces) on 16 vCPUs (AMD EPYC), summing to 11 min.", "r²SCAN relaxation in a fixed cell, 4 runs (spin-polarised, cell with vacuum): from 91 s (22 atoms, 55 k-points, 4 steps) to 15 min (88 atoms, 22 k-points, 10 steps) on 16 vCPUs (AMD EPYC), summing to 25 min.", "r²SCAN single point, 12 runs (spin-polarised): from 2.1 min (22 atoms, 128 k-points, cell with vacuum) to 8.4 min (44 atoms, 320 k-points) on 16 vCPUs (AMD EPYC), summing to 62 min.", "Together these used 26 vCPU-hours.", "These runs were for 4 cuts of its faces together."]}}